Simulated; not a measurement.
{"formula": "YAlWO6", "space_group": "P-31c", "property": "elastic stiffness", "method": {"name": "r²SCAN, from the stresses under strains of about 1% with the atoms relaxed, at 0 K", "program": "dft", "known_error": "In our tests of r²SCAN on semiconductors and insulators without moments, the bulk modulus was typically 6% from the measured one (167 crystals), and the shear modulus 4%, mostly too high (57)."}, "notes": ["The constants are the independent ones, in Voigt's notation, with x along a and y in the plane of a and b.", "The first three moduli are a polycrystal's, as Hill's means of Reuss's and Voigt's bounds, and they give the sound speeds and the Debye temperature. The hydrostatic bulk modulus is a single crystal's, in the limit of zero pressure. The minimum conductivity is Cahill's estimate of what vibrations alone would carry in the same solid fully disordered, at high temperature, and isn't the crystal's.", "An elastically stable crystal can still have unstable vibrations.", "The values leave out spin–orbit coupling.", "The remaining notes are on the crystal's structure and ground state.", "In a wide-gap oxide of Ti, V, Nb, Ta, Mo or W, the gap in r²SCAN is typically 0 to 15% below the measured edge of absorption, by our tests."], "structure": {"cell": {"a": 5.009, "c": 9.733}, "sites": [["Y", "2b", 0, 0, 0], ["Al", "2c", "1/3", "2/3", 0.25], ["W", "2d", "2/3", "1/3", 0.25], ["O", "12i", 0.0024, 0.3674, 0.1421]], "relaxed_in": "r²SCAN", "starting_structure": "a calculated one from the Alexandria database"}, "values": {"bulk_modulus_GPa": 171, "shear_modulus_GPa": 80.8, "young_modulus_GPa": 209, "poisson_ratio": 0.3, "elastically_stable": true, "elastic_constants_GPa": {"C11": 330, "C12": 140, "C13": 108, "C33": 213, "C44": 80.7, "C15": 30.1}, "density_g_per_cm3": 6.22, "hydrostatic_bulk_modulus_GPa": 165, "bulk_modulus_bounds_GPa": [165, 176], "shear_modulus_bounds_GPa": [76.0, 85.7], "universal_anisotropy_index": 0.7, "bulk_over_shear_modulus": 2.11, "young_moduli_along_x_y_z_GPa": [228, 228, 164], "linear_compressibilities_along_x_y_z_per_TPa": [1.37, 1.37, 3.31], "longitudinal_sound_speed_km_per_s": 6.69, "transverse_sound_speed_km_per_s": 3.61, "mean_sound_speed_km_per_s": 4.03, "debye_temperature_K": 527, "minimum_lattice_thermal_conductivity_W_per_m_K": 1.5}, "ground_state": {"method": "r²SCAN", "program": "dft", "energy_above_hull_meV_per_atom": 28, "magnetic_order": "none"}, "run_times": {"this_property": ["r²SCAN relaxation in a fixed cell for the elastic constants, 5 runs (18 atoms, 108 k-points): from 6 s (1 step) to 18 s (5 steps) on 16 vCPUs (AMD EPYC), summing to 66 s."]}}